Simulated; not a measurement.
{"formula": "La4Ce3YN8", "space_group": "R-3m", "property": "orbital make-up of the electronic states", "method": {"name": "r²SCAN, with Löwdin's projections of the states", "program": "our DFT code", "known_error": "In our tests on 61 crystals, our DFT code and VASP agreed within 0.05 eV on a centre and 1 point on a share nine times in ten, but another choice of orbitals often changes a share by 10 to 60% of itself, and typically moves a centre by 0.1 eV, or by 0.3 for an early metal's d and 0.7 for a metal's p."}, "notes": ["Our DFT code projects the states on free atoms' orbitals, made orthogonal by Löwdin's method, and our own script averages over energy, so counts and shares are approximate.", "A shell's centre is the mean energy of the middle 80% of its filled states, over all its element's atoms, and its marks are the means around their 10% and 90% points. Its count includes its share of the bonds, so a formally empty shell has one too.", "What a shell has below the lowest energy that is counted, as in the 2s bands of N, O and F, is left out, so its count can be short.", "Energies are from the Fermi level, and states are counted down to −12 eV. A shell may have gaps between its marks, so its centre is a mean and needn't be a level. Weight in a distant band can pull a mark far out, and the centre too.", "Densities of states are of both spins, and are converged to about 5%, except beside narrow peaks and in dips. Those at the Fermi level are averaged over about 0.1 eV, so beside a steep edge they take in its tail.", "The rest of the states lies in shells that aren't named, such as most elements' outer s, or in no orbital, as between the atoms. Most metals' empty p shells aren't projected on, so their neighbours' counts and shares take in part of that weight.", "The d shells of La, Ce and Y are wide enough to take in part of the neighbours' states, so their weight in the filled states and at the Fermi level can be too high.", "The f shell of La is empty in the free atom, so its count is mixed in from other states, and its weight in the filled states and at the Fermi level depends much on the projection.", "These states are calculated without spin–orbit coupling, which would split Ce 4f.", "The remaining notes are on the crystal's structure and ground state.", "r²SCAN leaves the 4f electron of trivalent Ce at the Fermi level, which can make an insulator a metal. A partly filled 4f shell has several states in r²SCAN, and a calculation can end in one that is up to 0.1 eV per atom above the lowest.", "r²SCAN can give a metal moments that are too large, or that the real one lacks, and can choose the wrong order."], "caution": "The crystal's structure or ground state is in some doubt; see the notes after the results.", "values": {"filled_shells": {"La 5d": {"electrons_per_atom": 1.5, "centre_eV": -2.52, "lower_mark_eV": -3.7, "upper_mark_eV": -0.6}, "La 4f": {"electrons_per_atom": 0.2, "centre_eV": -2.29, "lower_mark_eV": -3.4, "upper_mark_eV": -1.1}, "Ce 5d": {"electrons_per_atom": 1.6, "centre_eV": -2.74, "lower_mark_eV": -3.7, "upper_mark_eV": -1.2}, "Ce 4f": {"electrons_per_atom": 1.0, "centre_eV": -1.11, "lower_mark_eV": -2.8, "upper_mark_eV": 0.0}, "Y 4d": {"electrons_per_atom": 1.3, "centre_eV": -2.52, "lower_mark_eV": -3.5, "upper_mark_eV": -1.1}, "N 2p": {"electrons_per_atom": 4.0, "centre_eV": -2.54, "lower_mark_eV": -3.5, "upper_mark_eV": -1.7}}, "states_at_the_fermi_level_per_eV_per_atom": 0.53, "mean_states_per_eV_per_atom_in_ranges_from_the_fermi_level": {"−1.5 to 0 eV": 0.19, "−0.3 to 0 eV": 0.45, "0 to 0.3 eV": 0.48, "0 to 1.5 eV": 1.62}, "shares_at_the_fermi_level_percent": {"Ce 4f": 65, "La 5d": 18, "Ce 5d": 8, "N 2p": 3, "Y 4d": 2, "La 4f": 2, "the rest": 1}, "states_at_the_fermi_level_per_eV_per_atom_of_its_element": {"La 5d": 0.39, "La 4f": 0.042, "Ce 5d": 0.23, "Ce 4f": 1.85, "Y 4d": 0.18, "N 2p": 0.037}}, "structure": {"cell": {"a": 7.268, "c": 17.936}, "sites": [["La", "3a", 0, 0, 0], ["La", "9e", 0.5, 0, 0], ["Ce", "9d", 0.5, 0, 0.5], ["Y", "3b", 0, 0, 0.5], ["N", "6c", 0, 0, 0.2437], ["N", "18h", 0.1668, 0.8332, 0.0896]], "relaxed_in": "r²SCAN", "starting_structure": "a calculated one from the Alexandria database"}, "ground_state": {"method": "r²SCAN", "program": "our DFT code", "energy_above_hull_meV_per_atom": 13, "magnetic_order": "ferromagnetic", "kind_of_order_is_decided_in_this_method": false}, "notes_on_the_results": {"notes": ["Within 1.5 eV of the Fermi level the density of states, per eV and atom and averaged over about 0.1 eV, is highest (3.81) at +1.10 eV. It stays above half of that from +0.88 to +1.43 eV. Within 1.5 eV of the Fermi level it is lowest (0.006) at −1.00 eV.", "The remaining notes are on the crystal's structure and ground state.", "The magnetic order is undecided, since the lowest states are too close to rank with confidence."]}, "run_times": {"this_property": ["Our DFT code, r²SCAN single point with density of states (16 atoms, 6×6×6 k-mesh, 11×11×11 k-mesh for the density of states, spin-polarised): 1.8 min on 16 vCPUs (Intel Xeon)."]}}